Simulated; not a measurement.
{"reaction": "[Ti(OH)₄(H₂O)₂] + C₄H₆O₄ ⇌ [Ti(C₄H₅O₄)(OH)₃(H₂O)] + 2 H₂O", "what": "Exchange of hydroxide, oxide or water for C₄H₆O₄, to give Ti(IV) with 1 × succinate, at a net charge of 0", "ligand": {"name": "succinate", "as_a_neutral_molecule": "C₄H₆O₄", "SMILES_without_its_movable_protons,_and_with_its_donors_numbered": "[O-:1]C(=[O:2])CCC([O-:3])=[O:4]"}, "about": "An equilibrium in water at 25 °C and infinite dilution, of the sort that decides what wet etches, cleans and polishes dissolve and keep in solution. A complex here has one central atom, and is given in its lowest form found, with whatever number of bound waters that has. Ions and ligands are crossed to fill series, so many of these species would really precipitate, polymerise or react further, or form too slowly to be seen, and none of that is considered.", "series": ["Exchange of hydroxide, oxide or water for C₄H₆O₄, to give M(IV) with 1 × succinate, at a net charge of 0", "Exchange of hydroxide, oxide or water for L, with a charge of 0, to give Ti(IV) with 1 × L, at a net charge of 0", "Exchange of hydroxide, oxide or water for C₄H₆O₄, to give Ti(IV) with n × succinate, at a net charge of 0", "Exchange of hydroxide, oxide or water for C₄H₆O₄, to give Ti(IV) with 1 × succinate, at a net charge of q"], "method": {"solvent": "There are two models of the water, both inside a continuum. The fuller one gives each solute 12 explicit outer waters, beyond any that are bound to its centre. The other has no outer waters. The continuum has no hydrogen bonds, and hydrates small or highly charged ions too weakly, so without outer waters a reaction that neutralises charge is often too favourable by many powers of ten.", "structures": "The learned potential OrbMol-v2, with a cheap continuum and corrections from DFT, searched the number of bound waters, the donors, the protons' places, the shape and the conformation. The lowest forms were then relaxed in B3LYP-D4 by PySCF, in C-PCM water with SMD's radii, with def2-SVP on H to F, def2-TZVP on heavier atoms (less the main groups' f functions), and diffuse functions on N, chalcogens and halogens. They were ranked by their free energy in ωB97M-V, the main method, less 8 kJ/mol for each bound water, which is our estimate of its gain from outer waters. The lowest was given outer waters, as were any close second and any likely form with one or two more bound waters, which may last only among outer ones. The lowest of those was then taken, by that method and the potential's vibrations, or by DFT's own where those were in doubt. It's used in every method. The model with no outer waters uses the form from which that cluster was begun, which needn't be its own lowest. Except under its clusters, a species is described below as it is with no outer waters.", "outer_waters": "The learned potential searched about 250 arrangements of the outer waters on that form, and B3LYP-D4 relaxed the whole of the likeliest cluster in which the solute keeps its protons and ligands. Its vibrations are from one-sided differences of DFT's forces, less the potential's estimate of their anharmonic error. A solute X has the chemical potential of X(H₂O)₁₂, less that of (H₂O)₁₂ at a twelfth of the liquid's concentration. One minimum so stands for the liquid's many arrangements. Bound waters may come off as it relaxes, which leaves more than 12 outer ones, and those further ones are subtracted at water's own chemical potential. The solute's conformation isn't searched again among the waters, so it may keep an inner hydrogen bond that they would really open. A free ligand, or an ion with only water's ligands, usually has the mean of two or three independent searches. Any CCSD(T) value with outer waters is ωB97M-V's, plus what CCSD(T) changes in the reaction without them, in which each proton is for this counted as H₃O⁺ less H₂O. There is none if a species has another form among the waters.", "free_energies": "All methods share the terms for nuclear motion: a rigid rotor with B3LYP-D4's unscaled harmonic vibrations, from differences of its forces, with Grimme's free-rotor entropy for modes under about 100 cm⁻¹. Small imaginary wavenumbers, which waters' nearly free turns often give, count as real. The terms include the spin's multiplicity and the symmetry number, which for a complex and its clusters is that of its donors on the nearest ideal polyhedron, halved if it's chiral and its ligand isn't. A linear complex has the whole molecule's, if that is larger. Other forms, conformers and orbital degeneracy aren't counted. Solutes are at 1 mol/L, and water is the pure liquid.", "stand_ins": "So it searched again, with a closed-shell element standing in for the centre, for the outer waters of [Ti(OH)₄(H₂O)₂], and for the outer waters of [Ti(C₄H₅O₄)(OH)₃(H₂O)]. DFT relaxed both results with the real element, and the second was taken if it was clearly lower or a new form.", "energies": "Final energies are single points by PySCF, in the def2-TZVPD basis with density fitting, in SMD's continuum of water at 25 °C, with SMD18's radii for Br and I and at least 2 Å for each metal. Elements past Kr have def2's scalar-relativistic core potentials, and there is no other relativity, no spin–orbit coupling and no counterpoise correction. The second continuum is C-PCM, with 1.2 times the van der Waals radii (1.32 Å for H, and at least 2.4 Å for metals) and no surface tensions. The values in a vacuum are on the same structures. There most ions with two or more negative charges don't bind their last electrons, which only the basis holds in. CCSD(T) is a composite estimate of its basis limit in a vacuum, with ωB97M-V's solvation energy added: Hartree–Fock in quadruple zeta, MP2's correlation extrapolated from triple and quadruple zeta (both by PySCF), and Psi4's DLPNO-CCSD(T) less its local MP2 in triple zeta, with its normal cut-offs, but for a tight one on pairs and looser ones on triples. The bases are jun-cc-pV(n+d)Z for H, B to F and Al to Cl, cc-pwCVnZ for the d block, and aug-cc-pwCVnZ less its highest diffuse shell for the heavier p block, with core potentials from Cu on. The d block's outer cores and the heavier p block's d shells are correlated, and other cores are frozen. On 14 small reactions of ours, the local approximation was 0.014 eV (0.6% of their mean size) from canonical CCSD(T) on average, and at most 0.04 eV (3%), and bound every complex a little too weakly. The local approximation can err more for a metal's oxo ions than for other species. On seven such reactions it was within 0.04 eV of canonical CCSD(T) for four, and off by 1.0, 2.2 and 2.3 powers of ten for the rest, the last being for HMnO₄'s pKa with no outer waters, which it puts at −2.0 against the canonical −4.3 (about 50% off).", "water": "With outer waters, a water molecule's chemical potential is the step from (H₂O)₁₂ to (H₂O)₁₃, by the means of about 16 searches of each. Without them, it's that of one molecule in the continuum, at 55.34 mol/L.", "properties": "Charges, spins and Wiberg's bond orders are of ωB97M-V's orbitals in SMD, in intrinsic atomic orbitals that are built on the free atoms' Hartree–Fock orbitals. The frontier levels are that calculation's too, where the lowest empty one is often a diffuse state, and the dipole is about the centre of mass.", "tests": "Of 464 species that were searched again with twice the starts, 13 came out over 14 kJ/mol lower with outer waters, which is 2.5 powers of ten in a constant, and 13 as much higher. The largest fall was 25 kJ/mol. Of 925 searches of outer waters on ions that had several, 1 ended over 25 kJ/mol above their middle one, or the lower of two. Such a stray is left out, but wouldn't be noticed in a complex with a ligand, which nearly always has only one. In 189 reactions with no outer waters, ωB97M-V/def2-QZVPPD was 2.9 kJ/mol from the main method on average (4.2% of their free energies' mean size). In 189 reactions with no outer waters, ωB97M-V by Psi4 was 0.9 kJ/mol from the main method on average (1.3% of their free energies' mean size).", "runs": "The runs below include those on rival forms, whose warnings needn't apply to the forms that are used."}, "results": [{"model": "with 12 outer waters", "equation": "[Ti(OH)₄(H₂O)₂] + C₄H₆O₄ ⇌ [Ti(C₄H₅O₄)(OH)₃(H₂O)] + 2 H₂O", "known_error": "We found too few measured constants of this sort to check it. As a rough guide, this is the check of our binding constants. Against 553 binding constants that were measured, or follow from measured constants, ωB97M-V's values with 12 outer waters were 2.5 powers of ten off on average (50% of their mean size), with a mean error of +1.8.", "scatter": "Independent searches of one solute's outer waters scatter by about 6 kJ/mol, which here is a standard deviation of about 1.4 in the value.", "log₁₀ K of exchange": {"ωB97M-V": 6.2, "PBE0-D3(BJ)": 6.5, "r²SCAN-D4": 5.4, "CCSD(T)": 6.8}, "agreement": "The 4 methods agree in sign, and span 1.4, or 23% of ωB97M-V's value. They share the structures and the model of the water, whose errors aren't in that spread."}, {"model": "with no outer waters", "equation": "[Ti(OH)₄(H₂O)₂] + C₄H₆O₄ ⇌ [Ti(C₄H₅O₄)(OH)₃(H₂O)] + 2 H₂O", "known_error": "We found too few measured constants of this sort to check it. As a rough guide, this is the check of our binding constants. Against 553 binding constants that were measured, or follow from measured constants, ωB97M-V's values with no outer waters were 9.3 powers of ten off on average (185% of their mean size), with a mean error of +9.3.", "log₁₀ K of exchange": {"ωB97M-V": 5.8, "PBE0-D3(BJ)": 6.1, "r²SCAN-D4": 5.9, "LC-ωPBE-D3(BJ)": 6.5, "CCSD(T)": 6.4}, "agreement": "The 5 methods agree in sign, and span 0.7, or 12% of ωB97M-V's value. They share the structures and the model of the water, whose errors aren't in that spread.", "in_another_continuum": {"ωB97M-V in C-PCM": 6.0}}], "free_energy's_parts_kJ_per_mol": {"ωB97M-V energy in a vacuum": -47.1, "ωB97M-V SMD solvation": 17.4, "B3LYP-D4 nuclear motion, with spin and symmetry": -3.5, "total with no outer waters": -33.3, "ωB97M-V change to the model with outer waters": -2.0, "total with 12 outer waters": -35.3}, "species": [{"species": "[Ti(OH)₄(H₂O)₂]", "spin": "singlet", "coordination_number": 6, "shape": "distorted octahedral", "opposite_each_other": ["H₂O and OH", "H₂O and OH", "OH and OH"], "bonds_to_the_centre": [{"donor": "OH", "B3LYP-D4_lengths_Å": [1.843, 1.851, 1.873, 1.9], "ωB97M-V_bond_orders": [0.96, 0.92, 0.86, 0.77]}, {"donor": "H₂O", "B3LYP-D4_lengths_Å": [2.32, 2.424], "ωB97M-V_bond_orders": [0.22, 0.17]}], "ωB97M-V_charges_e": {"Ti": 1.49, "OH, on average": -0.43, "H₂O, on average": 0.12}, "most_positive_proton": {"on": "O", "ωB97M-V_charge_e": 0.427, "B3LYP-D4_bond_length_Å": 0.97}, "ωB97M-V_levels_eV": {"highest filled": -10.737, "lowest empty": 0.595}, "ωB97M-V_dipole_D": 10.85, "ωB97M-V_SMD_solvation_energy_kJ_per_mol": -156.3, "CCSD_T1_diagnostic": 0.0224, "B3LYP-D4_zero_point_energy_kJ_per_mol": 260.5, "symmetry_number": 2, "searched": {"relaxations by the learned potential": 264, "constitutions ranked by DFT": 17, "forms that DFT began to relax": 7}, "other_forms": [{"form": "[Ti(OH)₄]", "spin": "singlet", "shape": "tetrahedral", "donors": {"OH": 4}, "free_energy_above_it_with_no_outer_waters_kJ_per_mol": {"ωB97M-V": -23.2, "PBE0-D3(BJ)": -31.7, "r²SCAN-D4": -17.3, "LC-ωPBE-D3(BJ)": -33.4}}, {"form": "[Ti(OH)₄(H₂O)]", "spin": "singlet", "shape": "trigonal bipyramidal", "donors": {"OH": 4, "H₂O": 1}, "free_energy_above_it_with_no_outer_waters_kJ_per_mol": {"ωB97M-V": -15.1, "PBE0-D3(BJ)": -18.9, "r²SCAN-D4": -11.7, "LC-ωPBE-D3(BJ)": -19.8}}], "forms_compared_with_outer_waters": {"about": "Each is from its own search, and as DFT left it. Their free energies are by ωB97M-V and the learned potential's vibrations, and are unsure by about 10 kJ/mol. ", "forms": [{"form": "[Ti(OH)₄(H₂O)₂]", "spin": "singlet", "shape": "octahedral", "donors": {"OH": 4, "H₂O": 2}, "free_energy_kJ_per_mol": 0}, {"form": "[Ti(OH)₄(H₂O)]", "spin": "singlet", "shape": "trigonal bipyramidal", "donors": {"OH": 4, "H₂O": 1}, "free_energy_kJ_per_mol": 0}, {"form": "[Ti(OH)₄]", "spin": "singlet", "shape": "tetrahedral", "donors": {"OH": 4}, "free_energy_kJ_per_mol": 4}]}, "its_clusters_with_outer_waters": [{"hydrogen_bonds_given_to_the_outer_waters": 8, "hydrogen_bonds_taken_from_them": 6, "ωB97M-V_charge_on_them_e": 0.03, "B3LYP-D4_bonds_to_the_centre_Å": {"OH": [1.845, 1.846, 1.859, 1.969], "H₂O": [2.232, 2.536]}, "ωB97M-V_chemical_potential_less_that_with_no_outer_waters_kJ_per_mol": 7.1}, {"hydrogen_bonds_given_to_the_outer_waters": 6, "hydrogen_bonds_taken_from_them": 6, "ωB97M-V_charge_on_them_e": 0.01, "B3LYP-D4_bonds_to_the_centre_Å": {"OH": [1.823, 1.834, 1.872, 1.958], "H₂O": [2.372, 2.415]}, "ωB97M-V_chemical_potential_less_that_with_no_outer_waters_kJ_per_mol": -1.8}]}, {"species": "C₄H₆O₄", "spin": "singlet", "the_ligands'_movable_protons_are_on": {"carboxyl O": 2}, "most_positive_proton": {"on": "O", "ωB97M-V_charge_e": 0.429, "B3LYP-D4_bond_length_Å": 0.976}, "ωB97M-V_most_negative_donor's_charge_e": -0.6, "ωB97M-V_levels_eV": {"highest filled": -10.773, "lowest empty": 0.9}, "ωB97M-V_dipole_D": 3.19, "ωB97M-V_SMD_solvation_energy_kJ_per_mol": -56.7, "CCSD_T1_diagnostic": 0.015, "B3LYP-D4_zero_point_energy_kJ_per_mol": 275.1, "symmetry_number": 2, "searched": {"relaxations by the learned potential": 176, "constitutions ranked by DFT": 1, "forms that DFT began to relax": 4}, "its_clusters_with_outer_waters": [{"hydrogen_bonds_given_to_the_outer_waters": 2, "hydrogen_bonds_taken_from_them": 4, "ωB97M-V_charge_on_them_e": 0.07, "ωB97M-V_chemical_potential_less_that_with_no_outer_waters_kJ_per_mol": -1.2}, {"hydrogen_bonds_given_to_the_outer_waters": 2, "hydrogen_bonds_taken_from_them": 5, "ωB97M-V_charge_on_them_e": 0.02, "ωB97M-V_chemical_potential_less_that_with_no_outer_waters_kJ_per_mol": -5.1}, {"hydrogen_bonds_given_to_the_outer_waters": 2, "hydrogen_bonds_taken_from_them": 3, "ωB97M-V_charge_on_them_e": 0.12, "ωB97M-V_chemical_potential_less_that_with_no_outer_waters_kJ_per_mol": -4.9}]}, {"species": "[Ti(C₄H₅O₄)(OH)₃(H₂O)]", "spin": "singlet", "coordination_number": 6, "shape": "distorted octahedral", "opposite_each_other": ["H₂O and OH", "OH and carboxyl O of C₄H₅O₄"], "bonds_to_the_centre": [{"donor": "carboxyl O of C₄H₅O₄", "B3LYP-D4_lengths_Å": [2.116, 2.196], "ωB97M-V_bond_orders": [0.37, 0.29]}, {"donor": "OH", "B3LYP-D4_lengths_Å": [1.827, 1.83, 1.838], "ωB97M-V_bond_orders": [0.99, 1.0, 0.96]}, {"donor": "H₂O", "B3LYP-D4_lengths_Å": [2.244], "ωB97M-V_bond_orders": [0.25]}], "ωB97M-V_charges_e": {"Ti": 1.49, "C₄H₅O₄": -0.49, "OH, on average": -0.37, "H₂O": 0.11}, "the_ligands'_movable_protons_are_on": {"carboxyl O": 1}, "most_positive_proton": {"on": "O", "ωB97M-V_charge_e": 0.44, "B3LYP-D4_bond_length_Å": 0.974}, "ωB97M-V_levels_eV": {"highest filled": -11.04, "lowest empty": 0.456}, "ωB97M-V_dipole_D": 12.28, "ωB97M-V_SMD_solvation_energy_kJ_per_mol": -134.1, "CCSD_T1_diagnostic": 0.021, "B3LYP-D4_zero_point_energy_kJ_per_mol": 415.7, "symmetry_number": 1, "searched": {"relaxations by the learned potential": 220, "constitutions ranked by DFT": 32, "forms that DFT began to relax": 9}, "other_forms": [{"form": "[Ti(C₄H₅O₄)(OH)₃(H₂O)₂]", "spin": "singlet", "shape": "octahedral", "donors": {"carboxyl O of C₄H₅O₄": 1, "OH": 3, "H₂O": 2}, "the_ligands'_movable_protons_are_on": {"carboxyl O": 1}, "free_energy_above_it_with_no_outer_waters_kJ_per_mol": {"ωB97M-V": 2.2, "PBE0-D3(BJ)": 0.6, "r²SCAN-D4": -0.1, "LC-ωPBE-D3(BJ)": 3.9}}, {"form": "[Ti(C₄H₄O₄)(OH)₂(H₂O)]", "spin": "singlet", "shape": "trigonal bipyramidal", "donors": {"carboxyl O of C₄H₄O₄": 2, "OH": 2, "H₂O": 1}, "free_energy_above_it_with_no_outer_waters_kJ_per_mol": {"ωB97M-V": 17.0, "PBE0-D3(BJ)": 8.1, "r²SCAN-D4": 17.8, "LC-ωPBE-D3(BJ)": 9.8}}], "B3LYP-D4_harmonic_wavenumbers_cm⁻¹": "26 50 75 91 114 134 136 146 177 188 207 223 235 236 250 272 290 295 306 314 355 438 485 499 513 528 543 556 563 643 654 666 670 682 730 769 857 911 978 1009 1072 1181 1198 1250 1280 1343 1386 1405 1411 1512 1536 1606 1746 3059 3064 3111 3136 3512 3726 3778 3784 3789 3797", "B3LYP-D4_atoms_Å": "Ti 0.000 0.000 0.000; O -0.876 1.347 -1.498; C -2.034 0.953 -1.168; O -2.097 0.036 -0.282; C -3.278 1.537 -1.771; C -3.183 3.038 -2.023; C -2.958 3.849 -0.770; O -3.132 5.166 -0.864; O -2.613 3.381 0.304; H -4.131 1.288 -1.126; H -3.434 1.024 -2.735; H -2.349 3.275 -2.707; H -4.096 3.401 -2.519; O 1.627 0.797 -0.233; O -0.604 1.732 1.293; O 0.164 -1.419 -1.144; O 0.083 -0.911 1.594; H -0.534 -2.091 -1.218; H 1.772 1.585 -0.781; H -0.082 -0.450 2.432; H -1.307 2.340 0.973; H 0.151 2.298 1.520; H -3.427 5.435 -1.753", "forms_compared_with_outer_waters": {"about": "Each is from its own search, and as DFT left it. Their free energies are by ωB97M-V and the learned potential's vibrations, and are unsure by about 10 kJ/mol. ", "forms": [{"form": "[Ti(C₄H₅O₄)(OH)₃(H₂O)]", "spin": "singlet", "shape": "octahedral", "donors": {"carboxyl O of C₄H₅O₄": 2, "OH": 3, "H₂O": 1}, "the_ligands'_movable_protons_are_on": {"carboxyl O": 1}, "free_energy_kJ_per_mol": 0}, {"form": "[Ti(C₄H₅O₄)(OH)₃(H₂O)₂]", "spin": "singlet", "shape": "octahedral", "donors": {"carboxyl O of C₄H₅O₄": 1, "OH": 3, "H₂O": 2}, "the_ligands'_movable_protons_are_on": {"carboxyl O": 1}, "free_energy_kJ_per_mol": 14}]}, "its_clusters_with_outer_waters": [{"hydrogen_bonds_given_to_the_outer_waters": 6, "hydrogen_bonds_taken_from_them": 8, "ωB97M-V_charge_on_them_e": 0.12, "B3LYP-D4_bonds_to_the_centre_Å": {"carboxyl O of C₄H₅O₄": [2.19, 2.217], "OH": [1.812, 1.819, 1.85], "H₂O": [2.187]}, "ωB97M-V_chemical_potential_less_that_with_no_outer_waters_kJ_per_mol": -21.2}], "the_first_cluster's_B3LYP-D4_atoms_Å": "Ti 0.000 0.000 0.000; O -1.379 1.052 -1.337; C -2.406 0.585 -0.753; O -2.196 -0.225 0.202; C -3.798 0.969 -1.163; C -3.868 2.284 -1.935; C -3.429 3.473 -1.106; O -2.753 4.439 -1.701; O -3.694 3.577 0.088; H -4.427 0.984 -0.262; H -4.178 0.149 -1.796; H -3.290 2.227 -2.864; H -4.915 2.480 -2.220; O 1.600 0.808 -0.458; O -0.387 1.856 1.089; O 0.052 -1.399 -1.161; O 0.226 -0.816 1.601; H -0.567 -2.180 -1.112; H 2.062 1.272 0.277; H -0.083 -0.462 2.488; H -1.225 1.979 1.608; H -0.309 2.671 0.516; H -2.541 4.283 -2.690; O -2.677 2.407 2.419; H -3.150 2.807 1.662; H -3.083 1.522 2.565; O 1.586 2.831 -2.272; H 1.688 2.045 -1.675; H 2.482 3.104 -2.520; O 0.484 -0.779 -3.874; H 0.341 -1.003 -2.927; H 0.153 0.138 -3.953; O -0.798 -0.088 3.944; H -1.731 -0.189 3.662; H -0.699 0.872 4.141; O -0.065 4.061 -0.413; H 0.536 3.756 -1.131; H -0.891 4.314 -0.861; O -0.689 2.685 4.359; H -1.397 2.799 3.689; H 0.112 3.023 3.931; O -0.524 1.952 -3.791; H -1.000 1.648 -2.986; H 0.308 2.320 -3.410; O -1.598 -3.508 -0.856; H -2.496 -3.282 -1.143; H -1.617 -3.435 0.132; O -1.350 -3.112 1.841; H -2.160 -2.750 2.234; H -0.752 -2.332 1.760; O -3.316 -0.263 2.673; H -4.185 -0.677 2.783; H -3.062 -0.388 1.729; O -2.087 4.127 -4.177; H -1.464 3.350 -4.138; H -1.545 4.883 -4.452; O 2.275 2.124 1.960; H 1.296 2.149 1.927; H 2.550 3.049 1.879"}], "run_times": ["a search by a learned potential (OrbMol-v2, with a cheap continuum), with single points by B3LYP-D4 in C-PCM water in PySCF, 3 runs (3 to 18 atoms): 18 to 159 s each on 8 vCPUs (AMD EPYC).", "relaxation of the likeliest forms by B3LYP-D4 in C-PCM water, in PySCF, 3 runs (15 to 26 atoms): 50 to 1,074 s each on 8 vCPUs (AMD EPYC, Intel Xeon).", "a search by a learned potential (OrbMol-v2, with a cheap continuum), with single points and forces by B3LYP-D4 in C-PCM water in PySCF (18 atoms): 146 s on 8 vCPUs (Intel Xeon).", "relaxation of the likeliest forms by B3LYP-D4 in C-PCM water, in PySCF, 2 runs (3 to 14 atoms): 17 to 159 s each on 4 vCPUs (AMD EPYC).", "vibrations by B3LYP-D4 in C-PCM water, in PySCF, 4 runs (3 to 14 atoms): 5 to 366 s each on 4 vCPUs (AMD EPYC).", "def2-TZVPD single points in PySCF, in four functionals in SMD water, and in ωB97M-V also in C-PCM and a vacuum, 13 runs (3 to 23 atoms): 11 to 1,089 s each on 4 vCPUs (AMD EPYC, Intel Xeon).", "vibrations by B3LYP-D4 in C-PCM water, in PySCF, 4 runs (15 to 26 atoms): 216 to 1,100 s each on 16 vCPUs (AMD EPYC).", "a search for forms with more bound waters by a learned potential (OrbMol-v2, with a cheap continuum), with single points by B3LYP-D4 in C-PCM water in PySCF, 2 runs (18 to 29 atoms): 66 to 134 s each on 8 vCPUs (AMD EPYC, Intel Xeon).", "a search of outer waters by a learned potential (OrbMol-v2, with a cheap continuum), 13 runs (45 to 62 atoms): 400 to 1,581 s each on 32 vCPUs (AMD EPYC, Intel Xeon).", "relaxation with outer waters by B3LYP-D4 in C-PCM water, in PySCF, 21 runs (45 to 59 atoms): 397 to 2,047 s each on 16 vCPUs (AMD EPYC, Intel Xeon).", "a search of outer waters by a learned potential (OrbMol-v2, with a cheap continuum), with a closed-shell stand-in for the centre, 10 runs (45 to 62 atoms): 612 to 1,827 s each on 32 vCPUs (AMD EPYC, Intel Xeon).", "def2-TZVPD single points in PySCF, in three functionals in SMD water, 11 runs (45 to 51 atoms): 791 to 1,201 s each on 16 vCPUs (AMD EPYC, Intel Xeon).", "vibrations with outer waters by B3LYP-D4 in C-PCM water, in PySCF, 13 runs (50 to 59 atoms): 1,097 to 2,558 s each on 32 vCPUs (AMD EPYC, Intel Xeon).", "a search by a learned potential (OrbMol-v2, with a cheap continuum), with single points and forces by B3LYP-D4 in C-PCM water in PySCF (29 atoms): 1,047 s on 16 vCPUs (AMD EPYC).", "def2-TZVPD single points in PySCF, in four functionals in SMD water, and in ωB97M-V also in C-PCM and a vacuum (26 atoms): 633 s on 8 vCPUs (AMD EPYC).", "relaxation with outer waters by B3LYP-D4 in C-PCM water, in PySCF, 2 runs (62 atoms): 765 to 1,127 s each on 32 vCPUs (AMD EPYC).", "def2-TZVPD single points in PySCF, in three functionals in SMD water, 2 runs (59 to 62 atoms): 1,029 to 1,034 s each on 32 vCPUs (AMD EPYC)."]}